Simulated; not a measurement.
{"formula": "Zr4IrAu", "space_group": "F-43m", "property": "Mössbauer parameters", "of": {"nucleus": "197Au"}, "method": {"name": "r²SCAN", "program": "dft", "known_error": "Those of linear gold(I) were 11 to 38% too small, and those of square-planar gold(III) up to 1.9 mm/s off, most of all where the measured one is near zero. These runs use the DFT code's usual PAW data, as the ground state did."}, "notes": ["The hyperfine field rests on the calculated magnetic order, leaves out its orbital and dipolar parts, which can be as large, and isn't given as a value. It has hardly been tested at this nucleus, and may be several times off.", "Spin–orbit coupling is left out, which can move the gradients at and beside Ir and Au. In our tests it moved some heavy elements' by next to nothing, and Bi's in Bi₂Se₃ by over half.", "The gradients are those of the magnetic state, whose order, uneven filling of the orbitals or slight distortion can give a site a gradient or an asymmetry that the structure's symmetry forbids.", "The line was fitted to shifts from −1.47 to +2.45 mm/s, so one outside that range may be further off."], "caution": "The crystal's structure or ground state is in some doubt; see the notes after the results.", "structure": {"cell": {"a": 12.619}, "sites": [["Zr", "16e", 0.1139, 0.1139, 0.1139], ["Zr", "24f", 0.3119, 0, 0], ["Zr", "24g", 0.5649, 0.25, 0.25], ["Ir", "16e", 0.8973, 0.8973, 0.8973], ["Au", "16e", 0.3396, 0.3396, 0.3396]], "relaxed_in": "r²SCAN", "starting_structure": "a calculated one from the Alexandria database"}, "values": {"sites": {"Au": {"isomer_shift_mm_per_s": null, "quadrupole_splitting_mm_per_s": 1.51, "Vzz_1e21_V_per_m2": 14.2, "asymmetry": 0, "Vzz_axis": "along ⟨111⟩", "contact_hyperfine_field_T": null}}}, "ground_state": {"method": "r²SCAN", "program": "dft", "energy_above_hull_meV_per_atom": 31, "magnetic_order": "ferromagnetic"}, "notes_on_the_results": {"notes": ["The parameters are for atoms at rest. Velocities are for the γ ray of 77.3 keV. The splitting has the sign of eQVzz, for the ground level's tabulated quadrupole moment Q of +547 mb (Stone, IAEA, INDC(NDS)-0833, 2021).", "At Au the isomer shift comes out as +5.19 mm/s.", "At Au the calculation gives a contact hyperfine field of −19.1 T, counted as positive along the crystal's net spin moment.", "By Löwdin's projections in the DFT code, Au's d orbitals hold 9.49 electrons, and dxy + dx²−y² − (dxz + dyz)/2 − dz² is −0.03, with z along the axis of Vzz. These counts move charge from anions to cations, so they compare only between sites with like neighbours, and to about 0.03 electron. A positive imbalance makes Vzz more positive, but uneven p orbitals, which aren't counted, often outweigh it.", "The isomer shift is against a source in Pt, from the density at the nucleus by a straight line that is fitted to the measured shifts of 12 sites. It misses those by nearly a fifth of their range, so the shift isn't given as a value.", "The remaining notes are on the crystal's structure and ground state.", "DFT often gives a metal weak moments that the real one lacks, so this one's may not be real."]}, "run_times": {"this_property": ["r²SCAN single point with electric field gradients (24 atoms, 7×7×7 k-mesh, spin-polarised): 17 min on 4 vCPUs (Intel Xeon).", "r²SCAN single point with electric field gradients on a coarser k-mesh as a check (24 atoms, 6×6×6 k-mesh, spin-polarised): 5.0 min on 4 vCPUs (Intel Xeon).", "r²SCAN single point (24 atoms, 6×6×6 k-mesh, spin-polarised): 52 s on 16 vCPUs (AMD EPYC).", "Together these used 1.7 vCPU-hours."]}}